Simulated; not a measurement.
{"formula": "CrTiSbO6", "space_group": "P4_2nm", "property": "band gap", "method": {"name": "HSE06, without phonons or spin–orbit coupling, but for the values that name the coupling", "program": "dft", "known_error": "In our tests on 44 magnetic insulators of 3d metals, HSE06 missed the measured gap, mostly an edge of absorption, by 0.7 eV on average, and was usually too wide."}, "notes": ["Whether the gap is direct is judged in the zone of the magnetic cell, which is twice as large as the crystal's primitive cell and folds its bands.", "Excitations within a partly filled d shell can absorb light far below this gap.", "That is with the moments along c, and is only an estimate, since a magnet's band edges may be other states in the two methods.", "The remaining notes are on the crystal's structure and ground state.", "r²SCAN+U can choose the wrong magnetic order, or give one to a crystal that really has none."], "values": {"band_gap_eV": 3.36, "gap_type": "direct", "least_direct_gap_eV": 3.36, "band_gap_with_spin_orbit_eV": 3.36, "sizes_of_the_largest_moments_within_atomic_spheres_μB": {"Cr": 2.46}}, "structure": {"cell": {"a": 4.607, "c": 9.083}, "sites": [["Cr", "2a", 0, 0, 0], ["Ti", "2a", 0, 0, 0.3299], ["Sb", "2a", 0, 0, 0.6663], ["O", "4c", 0.1941, 0.1941, 0.4986], ["O", "4c", 0.1945, 0.1945, 0.1693], ["O", "4c", 0.1961, 0.1961, 0.8324]], "relaxed_in": "r²SCAN+U (U = 1 eV on Cr and 1.4 eV on Ti)", "starting_structure": "a calculated one from the Materials Project"}, "ground_state": {"method": "r²SCAN+U", "program": "dft", "energy_above_hull_meV_per_atom": 2, "band_gap_eV": 2.13, "band_gap_with_spin_orbit_eV": 2.13, "magnetic_order": "antiferromagnetic"}, "notes_on_the_results": {"notes": ["Spin–orbit coupling doesn't change the gap in r²SCAN+U on this structure, and so is taken not to change HSE06's."]}, "run_times": {"this_property": ["HSE06 single point with band energies (36 atoms, 32 k-points, bands at 3 k-points, spin-polarised): 2.4 min on 32 vCPUs (AMD EPYC)."]}}